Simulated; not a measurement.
{"formula": "Cs2Mg3H8", "space_group": "C2/m", "property": "Bader charges", "method": {"name": "r²SCAN, with Bader's analysis of the density", "program": "our DFT code", "known_error": "In our tests on over 100 crystals, our DFT code's and VASP's mean charges of an element differed by 0.01 e in the median, and by about 0.3 e at most, in perchlorates, where our DFT code's match a calculation with all the electrons."}, "notes": ["A Bader charge is not an oxidation state: in a salt it's usually smaller, and in an alloy it also counts how the atoms share the space.", "Our own script averages the atoms' charges, and gives any maximum of the density on a bond between two like atoms of a non-metal or metalloid to those atoms.", "The remaining notes are on the crystal's structure and ground state.", "The gap in r²SCAN is typically 20 to 30% too narrow, by our tests."], "structure": {"cell": {"a": 13.828, "b": 6.298, "c": 5.297, "beta": 108.91}, "sites": [["Cs", "4i", 0.2795, 0, 0.8269], ["Mg", "2a", 0, 0, 0], ["Mg", "4h", 0, 0.2574, 0.5], ["H", "4i", 0.0802, 0, 0.4003], ["H", "4i", 0.4077, 0, 0.4991], ["H", "8j", 0.0743, 0.2088, 0.8704]], "relaxed_in": "r²SCAN", "starting_structure": "a calculated one from the Alexandria database"}, "values": {"mean_charges_e": {"Cs": 0.8, "Mg": 1.67, "H": -0.82}, "mean_basin_volumes_Å3": {"Cs": 39.0, "Mg": 6.1, "H": 15.1}}, "ground_state": {"method": "r²SCAN", "program": "our DFT code", "energy_above_hull_meV_per_atom": 34, "magnetic_order": "none"}, "run_times": {"this_property": ["Our DFT code, r²SCAN single point with Bader charges (13 atoms, 160 k-points): 13 s on 4 vCPUs (Intel Xeon)."]}}